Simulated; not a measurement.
{"formula": "BaF2", "space_group": "Fm-3m", "property": "orbital make-up of the electronic states", "method": {"name": "r²SCAN, with Löwdin's projections of the states", "program": "our DFT code", "known_error": "In our tests on 61 crystals, our DFT code and VASP agreed within 0.05 eV on a centre and 1 point on a share nine times in ten, but another choice of orbitals often changes a share by 10 to 60% of itself, and typically moves a centre by 0.1 eV, or by 0.3 for an early metal's d and 0.7 for a metal's p."}, "notes": ["Our DFT code projects the states on free atoms' orbitals, made orthogonal by Löwdin's method, and our own script averages over energy, so counts and shares are approximate.", "A shell's centre is the mean energy of the middle 80% of its filled states, over all its element's atoms, and its marks are the means around their 10% and 90% points. Its count includes its share of the bonds, so a formally empty shell has one too.", "What a shell has below the lowest energy that is counted, as in the 2s bands of N, O and F, is left out, so its count can be short.", "Energies are from the valence-band top, and states are counted down to −12 eV, or −17 for Ba 5p. A shell may have gaps between its marks, so its centre is a mean and needn't be a level. Weight in a distant band can pull a mark far out, and the centre too.", "The shares of the highest filled and the lowest empty state are means over any states that are degenerate with them. Those within 0.3 eV can differ, since a flatter band nearby can outweigh that state.", "The empty d shell of Ba is projected on for the shares, and not for the counts.", "The d shell of Ba is wide enough to take in part of the neighbours' states, so its weight in the filled states can be too high.", "These states are calculated without spin–orbit coupling, which would split Ba 5p.", "The remaining notes are on the crystal's structure and ground state.", "The gap of a halide in r²SCAN is typically 25 to 35% too narrow, by our tests."], "caution": "Some of these results are doubtful; see the notes after them.", "structure": {"cell": {"a": 6.195}, "sites": [["Ba", "4a", 0, 0, 0], ["F", "8c", 0.25, 0.25, 0.25]], "relaxed_in": "r²SCAN", "starting_structure": "a calculated one from the Open Quantum Materials Database"}, "values": {"filled_shells": {"Ba 5p": {"electrons_per_atom": 5.9, "centre_eV": -8.04, "lower_mark_eV": -8.2, "upper_mark_eV": -6.7}, "F 2p": {"electrons_per_atom": 5.8, "centre_eV": -0.58, "lower_mark_eV": -1.2, "upper_mark_eV": -0.1}}, "shares_within_0.3_eV_of_the_valence_band_top_percent": {"F 2p": 95, "Ba 5d": 1, "the rest": 4}, "shares_within_0.3_eV_of_the_conduction_band_bottom_percent": {"F 2p": 1, "the rest": 99}, "shares_of_the_highest_filled_state_percent": {"F 2p": 96, "the rest": 4}, "shares_of_the_lowest_empty_state_percent": {"the rest": 100}}, "ground_state": {"method": "r²SCAN", "program": "our DFT code", "energy_above_hull_meV_per_atom": 0, "magnetic_order": "none"}, "notes_on_the_results": {"notes": ["The highest energy at which Ba 5p holds most of the states is −7.72 eV, and the next band begins 6.20 eV above that.", "The rest of the states lies in shells that aren't named, such as most elements' outer s, or in no orbital, as between the atoms. At the conduction-band bottom it is so large that the named shells are a poor description. Most metals' empty p shells aren't projected on, so their neighbours' counts and shares take in part of that weight.", "The remaining notes are on the crystal's structure and ground state.", "The crystal's relaxation began in space group C2/m with 3 atoms in the primitive cell, and ended within 0.03 Å of the higher symmetry of space group Fm-3m."]}, "run_times": {"this_property": ["Our DFT code, r²SCAN single point with density of states, 2 runs (3 atoms, 8×8×8 k-mesh, 18×18×18 k-mesh for the density of states): 22 s each on 4 vCPUs (Intel Xeon).", "Of these, the runs added for the analysis of the shells (methods run: r²SCAN) used 88 vCPU-seconds.", "Of these, the runs added for the analysis of the band edges (methods run: r²SCAN) used 88 vCPU-seconds.", "A calculation may also rest on runs that weren't added for it."]}}